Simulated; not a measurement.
{"formula": "C11H16Cl3N3OV", "space_group": "P2_1", "property": "relaxed structure and formation energy", "method": {"name": "r²SCAN+rVV10", "program": "dft", "known_error": "On molecular and organic crystals with hydrogen in our tests, none with a Hubbard U, it put 14 formation energies 0.1 eV per atom below their measured enthalpies, and made volumes 5% too small, on average. Its competing phases and elements may have used any of our builds. Put on one zero, their energies agreed within 0.13 meV per atom in nine of ten, but about one magnetic run in fifty ended in another state."}, "notes": ["The hull is built from a list of measured and predicted phases of these elements, in the same method. Most of those were relaxed by a learned potential and then loosely by DFT, which in a few left the potential's cell as it was.", "In our tests the cohesive energies of 22 transition metals missed by 0.4 eV per atom on average, and a compound carries its elements' errors in proportion.", "The formation energy leaves out zero-point energy, which matters with so much hydrogen, and in our tests those of compounds rich in N–H bonds lay 0.06 to 0.19 eV per atom below their measured enthalpies.", "The cohesive energy is relative to free atoms, and not to free molecules.", "An organic compound can lie far above the hull and still keep, since its bonds change only over high barriers.", "The groups are judged by their atoms' distances, and leave out bonds to metals.", "A label such as N1 counts that element's sites, in the structure's order.", "Our list of phases has no other structure of this formula, so none was compared.", "Without a U, the gap in r²SCAN+rVV10 of a compound with moments on an open d shell can be several times too narrow.", "r²SCAN+rVV10 can choose the wrong magnetic order, or give one to a crystal that really has none."], "caution": "Some of these results are doubtful; see the notes after them.", "values": {"formation_energy_eV_per_atom": -0.351, "energy_above_hull_meV_per_atom": 194, "cohesive_energy_eV_per_atom": 4.59, "band_gap_eV": 2.18, "gap_is_direct": false, "least_direct_gap_eV": 2.21, "density_g_per_cm3": 1.64, "volume_Å3_per_atom": 10.53, "magnetic_order": "ferromagnetic", "kind_of_order_is_decided_in_this_method": false, "net_moment_μB_per_formula_unit": 1.0, "covalent_groups_of_non_metals_per_formula_unit": {"C7H10N": 1, "C2H3N": 2}, "dimensions_of_bonding": 0, "is_polar": true, "nearest_neighbours_Å": {"N–H": 1.03, "H–C": 1.08, "N–C": 1.15, "C–C": 1.38, "V–O": 1.58, "H–Cl": 2.21, "V–Cl": 2.35}, "neighbours": {"N1": "3 H (2 at 1.03 and 1 at 1.04 Å) and 1 C at 1.46 Å", "N2": "1 C at 1.15 Å and 1 V at 2.37 Å (C–N–V 174°)", "N3": "1 C at 1.15 Å and 1 V at 2.10 Å (C–N–V 166°)", "H1 and H3": "1 N at 1.03 Å, facing 1 Cl at 2.34 to 2.36 Å (N–H···Cl 141 to 157°)", "H2, H5, H6, H7, H8, H9, H10, H11, H12, H13, H14, H15 and H16": "1 C at 1.08 to 1.10 Å", "H4": "1 N at 1.04 Å, facing 1 Cl at 2.21 Å (N–H···Cl 176°)", "V": "1 O at 1.58 Å, 2 N at 2.10 and 2.37 Å and 3 Cl (1 at 2.35, 1 at 2.36 and 1 at 2.44 Å) [VON₂Cl₃ octahedron, uneven bonds, angles 80 to 100°]", "C1, C6, C7 and C10": "1 H at 1.08 to 1.09 Å and 2 C at 1.38 to 1.40 Å (C–C–C 119 to 121°)", "C2": "2 C at 1.38 Å and 1 N at 1.46 Å", "C3 and C4": "1 N at 1.15 Å and 1 C at 1.44 Å (N–C–C 177 to 180°)", "C5, C8 and C11": "3 H at 1.09 to 1.10 Å and 1 C at 1.44 to 1.49 Å", "C9": "3 C (2 at 1.40 and 1 at 1.49 Å)", "O": "1 V at 1.58 Å", "Cl1 and Cl3": "1 V at 2.35 to 2.36 Å", "Cl2": "1 H at 2.21 Å (bonded to another atom) and 1 V at 2.44 Å"}, "lowest_mixture_of_other_formulas": [{"formula": "NH4Cl", "space_group": "P-43m", "share_of_atoms": 0.457, "formation_energy_eV_per_atom": -0.706, "structure_is_from": "the Materials Project"}, {"formula": "C", "share_of_atoms": 0.279}, {"formula": "CH4", "space_group": "I-43m", "share_of_atoms": 0.175, "formation_energy_eV_per_atom": -0.258, "structure_is_from": "the Materials Project"}, {"formula": "V2O3", "space_group": "C2/c", "share_of_atoms": 0.048, "formation_energy_eV_per_atom": -2.703, "structure_is_from": "the Materials Project"}, {"formula": "NH4VCl3", "space_group": "P6_3", "share_of_atoms": 0.029, "formation_energy_eV_per_atom": -1.066, "structure_is_from": "our own calculations"}, {"formula": "VN", "space_group": "P-6m2", "share_of_atoms": 0.013, "formation_energy_eV_per_atom": -1.436, "structure_is_from": "the Materials Project"}], "energy_above_that_mixture_meV_per_atom": 194}, "structure": {"cell": {"a": 8.463, "b": 7.62, "c": 11.69, "beta": 102.14}, "sites": [["N", "2a", 0.0487, 0, 0.3898], ["N", "2a", 0.0411, 0.4285, 0.3162], ["N", "2a", 0.1871, 0.0599, 0.8892], ["H", "2a", 0.0157, 0.3904, 0.5956], ["H", "2a", -0.0058, 0.7944, 0.207], ["H", "2a", 0.0359, 0.588, 0.6539], ["H", "2a", 0.1031, 0.0528, 0.4701], ["H", "2a", 0.125, 0.2186, 0.1248], ["H", "2a", 0.138, 0.3954, 0.0272], ["H", "2a", 0.1842, 0.7239, 0.0759], ["H", "2a", 0.3189, 0.2961, 0.1064], ["H", "2a", 0.3592, 0.1042, 0.4232], ["H", "2a", 0.3746, 0.6214, 0.382], ["H", "2a", 0.3883, 0.435, 0.4753], ["H", "2a", 0.4151, 0.4118, 0.3284], ["H", "2a", 0.3835, 0.3337, 0.8529], ["H", "2a", 0.463, 0.7139, 0.0504], ["H", "2a", 0.4513, 0.5352, 0.7063], ["H", "2a", 0.5133, 0.4404, 0.9696], ["V", "2a", 0.2435, 0.914, 0.751], ["C", "2a", 0.1155, 0.8472, 0.2235], ["C", "2a", 0.1659, 0.9554, 0.3191], ["C", "2a", 0.178, 0.4523, 0.3474], ["C", "2a", 0.1892, 0.1509, 0.9681], ["C", "2a", 0.1931, 0.2718, 0.0629], ["C", "2a", 0.2223, 0.8074, 0.152], ["C", "2a", 0.321, 0.0234, 0.346], ["C", "2a", 0.349, 0.4812, 0.3854], ["C", "2a", 0.3789, 0.8758, 0.1753], ["C", "2a", 0.4269, 0.9829, 0.2735], ["C", "2a", 0.4929, 0.8378, 0.0966], ["O", "2a", 0.4319, 0.9216, 0.8027], ["Cl", "2a", 0.1778, 0.6581, 0.8442], ["Cl", "2a", 0.2223, 0.1818, 0.6348], ["Cl", "2a", 0.2404, 0.7508, 0.5799]], "relaxed_in": "r²SCAN+rVV10", "before_relaxation": {"source": "a measured one from the Crystallography Open Database", "space_group": "P2_1", "cell": {"a": 8.689, "b": 7.789, "c": 11.867, "beta": 102.24}, "sites": [["N", "2a", 0.0463, 0, 0.3875], ["N", "2a", 0.048, 0.4418, 0.3145], ["N", "2a", 0.1861, 0.0748, 0.8876], ["H", "2a", 0.0067, 0.4023, 0.6026], ["H", "2a", 0.0163, 0.8159, 0.2016], ["H", "2a", 0.0227, 0.5795, 0.65], ["H", "2a", 0.0951, 0.0421, 0.4575], ["H", "2a", 0.1192, 0.2556, 0.1027], ["H", "2a", 0.1785, 0.4024, 0.0277], ["H", "2a", 0.1968, 0.7599, 0.0866], ["H", "2a", 0.3036, 0.2814, 0.1092], ["H", "2a", 0.3453, 0.0946, 0.4187], ["H", "2a", 0.3703, 0.617, 0.3838], ["H", "2a", 0.3847, 0.4478, 0.4618], ["H", "2a", 0.4049, 0.4354, 0.3311], ["H", "2a", 0.407, 0.313, 0.8463], ["H", "2a", 0.4504, 0.7771, 0.0466], ["H", "2a", 0.4737, 0.5385, 0.6971], ["H", "2a", 0.4808, 0.4673, 0.9295], ["V", "2a", 0.2327, 0.9226, 0.7488], ["C", "2a", 0.1198, 0.8616, 0.2217], ["C", "2a", 0.1647, 0.9616, 0.319], ["C", "2a", 0.1795, 0.464, 0.3455], ["C", "2a", 0.191, 0.1652, 0.964], ["C", "2a", 0.1987, 0.286, 0.0586], ["C", "2a", 0.2273, 0.8287, 0.1537], ["C", "2a", 0.3154, 0.0274, 0.3508], ["C", "2a", 0.3488, 0.4935, 0.3837], ["C", "2a", 0.38, 0.8948, 0.1818], ["C", "2a", 0.4225, 0.9937, 0.2818], ["C", "2a", 0.4957, 0.86, 0.1066], ["O", "2a", 0.4174, 0.9248, 0.7987], ["Cl", "2a", 0.1653, 0.6775, 0.8456], ["Cl", "2a", 0.2153, 0.1821, 0.6338], ["Cl", "2a", 0.2272, 0.7563, 0.5819]]}}, "measured": ["Measured at 150 K: a = 8.689 Å, b = 7.789 Å, c = 11.867 Å and β = 102.24° (Homden et al., Dalton Transactions, 2009; COD 7002594). The relaxed volume is 6.1% smaller. In the measured cell, the relaxed fractional coordinates put every atom but H within 0.15 Å of its measured place, and every H within 0.52 Å. A measured place of H is often rough, above all where it was found with X-rays, which hardly see H and put it too near the atom that it is bonded to."], "notes_on_the_results": {"notes": ["DFT reaches this structure both by itself and after a learned potential has taken the relaxation's first steps. No distortion of lower symmetry was looked for, except any that an order of spins or orbitals brings, so the crystal may be unstable against one.", "Its volume ends 6% smaller than in the measured structure from which it began. The calculation leaves out thermal and zero-point expansion.", "The strongest bonds, judged by their lengths, form separate C₇H₁₀N and VC₄ON₂H₆Cl₃ groups, and the shortest contact between those is H–O at 2.20 Å. That joins two of one kind of part, and not parts of different kinds. Between atoms other than H it is N–Cl at 3.11 Å.", "The formation energy is relative to N₂ molecules, H₂ molecules, bcc V, graphite, O₂ molecules and Cl₂ molecules.", "The magnetic order is undecided, since the lowest states are too close to rank with confidence. The spins lie 7.5 Å or more apart and hardly couple, so they would be paramagnetic at all but the lowest temperatures.", "The band gap is indirect, from a point near k = (0, 0.43, 0) to the zone-boundary point k = (0.5, 0, 0). Both edges of the gap belong to the majority spin. The least direct gap within one spin lies at a point near k = (0.5, 0.33, 0). Here k is in the reciprocal axes of the conventional cell."]}, "run_times": {"relaxation_and_ground_state": ["The learned potential PET-OMat, first guess at the structure, which DFT may not use (70 atoms): 29 s on 4 vCPUs (Intel Xeon).", "r²SCAN+rVV10 single point, 17 runs: from 11 s (70 atoms, 12 k-points, light settings) to 48 s (140 atoms, 9 k-points, spin-polarised, light settings) on 16 vCPUs, summing to 6.4 min.", "r²SCAN+rVV10 relaxation, 5 runs (70 atoms, spin-polarised): from 34 s (18 k-points, 2 steps) to 2.2 min (12 k-points, 13 steps) on 16 vCPUs, summing to 7.0 min.", "r²SCAN+rVV10 single point with band energies, 3 runs (70 atoms, 60 k-points, spin-polarised): from 58 s (bands at 8 k-points) to 89 s (bands at 62 k-points) on 16 vCPUs (AMD EPYC), summing to 3.8 min.", "Together these used 4.6 vCPU-hours."]}}